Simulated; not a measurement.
{"material": "monolayer arsenene on In(101)", "family": "contacts to monolayer semiconductors", "design": {"channel": "arsenene", "contact": "In", "face": null}, "system": "monolayer arsenene on In(101)", "channel": "arsenene", "contact": "In", "contact_structure": "body-centred tetragonal", "contact_face": "(101)", "method": "One unstrained sheet on a slab of the contact, relaxed in r²SCAN+rVV10 by our DFT code, with 0.1 eV of Gaussian smearing, from a structure that the learned potential PET-MAD had chosen and relaxed. The Fermi level and the electrostatic potential are from r²SCAN+rVV10 single points in our DFT code. The work of separation is from r²SCAN+rVV10 single points on the whole and its two parts, in our DFT code. The free sheet's HSE06 band edges, from our DFT code, with corrections for spin–orbit coupling and the k-mesh from r²SCAN+rVV10 in VASP 6.6.1 (our patched build), are placed by the electrostatic potential at the sheet's innermost atoms. The values are the cells' weighted mean. The sheet can shift the work function even of this contact's underside, so that is taken from a single point on each bare slab, with the contact's atoms left in place, in r²SCAN+rVV10 in our DFT code. The change in the vacuum level is counted from that bare underside too, so it includes any change that the sheet makes by moving the contact's top atoms.", "check_against_measurements": {"summary": "Against published spectra of 18 monolayers on clean conductors (such as those of Bruix et al.), hole barriers were 0.20 eV off (root mean square, and 0.64 at worst), and the change from one channel to another 0.13 eV off, while three monolayer transistors' electron barriers (Xing et al. and Liu et al.) were 0.16 to 0.63 eV under the calculated ones. The change from one contact to another is much less sure: in those spectra it was 0.23 eV off, no better than predicting no change (0.20), and in devices, mostly of thicker flakes that were calculated as one sheet, it was 0.34 eV off against 0.42, a gain that rests on one laboratory's series, with only 5 of 14 large calculated changes measured at half their size or more. One more measured contact gave no result, as its relaxation didn't settle. A later comparison, with one spectrum each of MoSSe, WSSe, PtTe₂, phosphorene, arsenene and PbI₂ (such as that of Sakano et al.), was worse: their hole barriers were 0.38 eV off (0.73 for phosphorene), and a change of channel 0.41 eV, against 0.73 for predicting none. Beyond those, only the dichalcogenides of Mo and W, PtSe₂, InSe and GaSe were compared. The other properties, the metallic compounds and most of the other contacts weren't.", "properties": {"electron barrier": {"bar": "missed, with an error of 0.23 eV in a change of contact in spectra, against 0.20 for predicting no change, though it met the bar in devices and, over all the spectra, for a change of channel", "least_change_taken_as_resolved": "0.45 eV"}, "hole barrier": {"bar": "missed, with an error of 0.23 eV in a change of contact in spectra, against 0.20 for predicting no change, though it met the bar in devices and, over all the spectra, for a change of channel", "least_change_taken_as_resolved": "0.45 eV"}}, "failed": {"a barrier's change between two contacts, against spectra": "an error in a change of 0.23 eV, against a bar of 0.40 and 0.20 for predicting no change, though it beat that against devices"}}, "limits": "This is an ideal, clean and static contact to an undoped sheet, unlike a metal that is evaporated straight onto one. The free sheet's edges are moved rigidly, which leaves out the contact's screening of the gap and the mixing of their states. Barriers read from transistors can be far lower. Only pure Fe, Co and Ni have spin, and no charge density wave is looked for, though a contact's free top layer can relax into one. A thin slab's work function and the change in its vacuum level swing with its thickness, and the sheet can settle differently on each slab. Here the two slabs' changes are 0.30 eV apart (7.7% of the work function).", "definitions": "The electron barrier is the sheet's conduction edge less the Fermi level, and the hole barrier the Fermi level less its valence edge. The spacing is between the two facing planes of atoms. The work of separation parts the two without letting either relax.", "free_sheet": {"structure": "buckled honeycomb", "lattice_A": [3.559, 3.559], "ionisation_energy_eV": 5.683, "electron_affinity_eV": 3.578}, "values": {"electron_barrier_eV": 0.547, "hole_barrier_eV": 1.558, "work_function_of_slab_underside_eV": 3.914, "vacuum_level_change_on_adding_sheet_eV": 0.222, "rigid_work_of_separation_J_per_m2": 0.453, "spacing_between_outer_planes_A": 3.012}, "cells": [{"contact_thickness": "4 planes", "contact_strains": [0.0164, -0.0069], "area_A2": 153.61, "weight": 0.5, "values": {"electron_barrier_eV": 0.615, "hole_barrier_eV": 1.49, "work_function_of_slab_underside_eV": 3.828, "vacuum_level_change_on_adding_sheet_eV": 0.374, "rigid_work_of_separation_J_per_m2": 0.446, "spacing_between_outer_planes_A": 3.063}, "largest_force_eV_per_A": 0.024, "structure_from_learned_potential": {"cell_A": [[-10.678, -6.165, 0.0], [3.559, -12.33, 0.0], [0.0, 0.0, 26.675]], "symbols": ["As", "As", "As", "As", "As", "As", "As", "As", "As", "As", "As", "As", "As", "As", "As", "As", "As", "As", "As", "As", "As", "As", "As", "As", "As", "As", "As", "As", "In", "In", "In", "In", "In", "In", "In", "In", "In", "In", "In", "In", "In", "In", "In", "In", "In", "In", "In", "In", "In", "In", "In", "In", "In", "In", "In", "In", "In", "In", "In", "In", "In", "In", "In", "In", "In", "In", "In", "In", "In", "In", "In", "In", "In", "In", "In", "In", "In", "In", "In", "In", "In", "In", "In", "In", "In", "In", "In", "In", "In", "In", "In", "In"], "positions_A": [[-12.491, -22.094, 18.189], [-10.718, -21.019, 19.544], [-14.289, -18.982, 18.127], [-12.499, -17.953, 19.505], [-16.074, -15.883, 18.229], [-14.255, -14.888, 19.598], [-10.7, -18.967, 18.138], [-8.97, -17.938, 19.59], [-12.487, -15.868, 18.162], [-10.724, -14.859, 19.59], [-14.274, -12.823, 18.24], [-12.484, -11.784, 19.611], [-7.141, -18.964, 18.28], [-5.378, -17.932, 19.675], [-8.92, -15.873, 18.224], [-7.154, -14.842, 19.615], [-10.706, -12.799, 18.213], [-8.94, -11.795, 19.63], [-12.478, -9.737, 18.204], [-10.743, -8.705, 19.643], [-5.38, -15.911, 18.246], [-3.578, -14.844, 19.558], [-7.17, -12.802, 18.208], [-5.363, -11.799, 19.569], [-8.941, -9.714, 18.283], [-7.147, -8.717, 19.669], [-7.16, -6.653, 18.307], [-5.352, -5.61, 19.639], [0.071, -0.109, 15.116], [-2.302, -2.296, 15.008], [1.134, -3.176, 15.092], [-4.866, -4.475, 15.036], [-1.447, -5.336, 14.996], [1.82, -6.29, 15.026], [-7.287, -6.86, 15.108], [-4.008, -7.529, 15.064], [-0.743, -8.443, 15.042], [2.577, -9.379, 15.094], [-6.332, -9.997, 15.056], [-3.143, -10.708, 15.04], [0.204, -11.561, 15.028], [-5.6, -13.144, 15.048], [-2.214, -13.796, 15.024], [-4.751, -16.173, 15.078], [1.862, -12.782, 12.323], [-4.144, -2.764, 12.323], [-0.807, -3.535, 12.323], [-6.591, -5.076, 12.323], [-3.254, -5.847, 12.323], [0.082, -6.617, 12.323], [-9.038, -7.388, 12.323], [-5.702, -8.159, 12.323], [-2.365, -8.929, 12.323], [0.972, -9.7, 12.323], [-8.149, -10.47, 12.323], [-4.812, -11.241, 12.323], [-1.475, -12.012, 12.323], [-7.259, -13.553, 12.323], [-3.922, -14.324, 12.323], [-6.369, -16.636, 12.323], [0.165, -13.235, 9.694], [-2.282, -15.547, 9.694], [-2.505, -3.987, 9.694], [-8.289, -5.528, 9.694], [-4.952, -6.299, 9.694], [-1.615, -7.07, 9.694], [-0.058, -1.675, 9.694], [-7.399, -8.611, 9.694], [-4.062, -9.382, 9.694], [-0.725, -10.152, 9.694], [0.832, -4.758, 9.694], [-6.509, -11.693, 9.694], [-3.172, -12.464, 9.694], [1.722, -7.84, 9.694], [-5.619, -14.776, 9.694], [2.612, -10.923, 9.694], [-1.532, -13.687, 7.0], [-3.979, -15.999, 7.0], [-4.202, -4.439, 7.0], [-9.986, -5.981, 7.0], [-6.649, -6.751, 7.0], [-3.312, -7.522, 7.0], [-1.755, -2.127, 7.0], [-9.096, -9.063, 7.0], [-5.759, -9.834, 7.0], [-2.422, -10.604, 7.0], [-0.865, -5.21, 7.0], [-8.206, -12.146, 7.0], [-4.869, -12.916, 7.0], [0.025, -8.292, 7.0], [-7.316, -15.228, 7.0], [0.915, -11.375, 7.0]]}, "structure_after_dft": {"cell_A": [[-10.678, -6.165, 0.0], [3.559, -12.33, 0.0], [0.0, 0.0, 26.675]], "symbols": ["As", "As", "As", "As", "As", "As", "As", "As", "As", "As", "As", "As", "As", "As", "As", "As", "As", "As", "As", "As", "As", "As", "As", "As", "As", "As", "As", "As", "In", "In", "In", "In", "In", "In", "In", "In", "In", "In", "In", "In", "In", "In", "In", "In", "In", "In", "In", "In", "In", "In", "In", "In", "In", "In", "In", "In", "In", "In", "In", "In", "In", "In", "In", "In", "In", "In", "In", "In", "In", "In", "In", "In", "In", "In", "In", "In", "In", "In", "In", "In", "In", "In", "In", "In", "In", "In", "In", "In", "In", "In", "In", "In"], "positions_A": [[-12.491, -22.066, 18.12], [-10.714, -21.022, 19.484], [-14.283, -18.976, 18.052], [-12.505, -17.94, 19.434], [-16.065, -15.877, 18.132], [-14.257, -14.865, 19.497], [-10.71, -18.971, 18.078], [-8.964, -17.934, 19.496], [-12.503, -15.874, 18.073], [-10.727, -14.854, 19.481], [-14.273, -12.8, 18.147], [-12.477, -11.779, 19.514], [-7.147, -18.968, 18.186], [-5.383, -17.926, 19.561], [-8.938, -15.882, 18.113], [-7.172, -14.847, 19.496], [-10.713, -12.797, 18.107], [-8.933, -11.8, 19.509], [-12.482, -9.722, 18.127], [-10.722, -8.71, 19.541], [-5.383, -15.903, 18.14], [-3.6, -14.842, 19.474], [-7.163, -12.809, 18.092], [-5.375, -11.791, 19.465], [-8.932, -9.717, 18.172], [-7.144, -8.711, 19.554], [-7.158, -6.642, 18.211], [-5.357, -5.598, 19.538], [0.068, 0.057, 15.086], [-2.369, -2.144, 15.044], [0.964, -3.04, 15.077], [-4.799, -4.515, 15.042], [-1.507, -5.232, 15.023], [1.837, -6.138, 15.039], [-7.268, -6.924, 15.097], [-3.981, -7.59, 15.072], [-0.677, -8.311, 15.049], [2.709, -9.218, 15.065], [-6.424, -10.032, 15.087], [-3.117, -10.691, 15.073], [0.216, -11.398, 15.065], [-5.504, -13.125, 15.071], [-2.143, -13.777, 15.044], [-4.57, -16.184, 15.058], [1.862, -12.782, 12.359], [-4.144, -2.764, 12.359], [-0.807, -3.535, 12.359], [-6.591, -5.076, 12.359], [-3.254, -5.847, 12.359], [0.082, -6.617, 12.359], [-9.038, -7.388, 12.359], [-5.702, -8.159, 12.359], [-2.365, -8.929, 12.359], [0.972, -9.7, 12.359], [-8.149, -10.47, 12.359], [-4.812, -11.241, 12.359], [-1.475, -12.012, 12.359], [-7.259, -13.553, 12.359], [-3.922, -14.324, 12.359], [-6.369, -16.636, 12.359], [0.165, -13.235, 9.736], [-2.282, -15.547, 9.736], [-2.505, -3.987, 9.736], [-8.289, -5.528, 9.736], [-4.952, -6.299, 9.736], [-1.615, -7.07, 9.736], [-0.058, -1.675, 9.736], [-7.399, -8.611, 9.736], [-4.062, -9.382, 9.736], [-0.725, -10.152, 9.736], [0.832, -4.758, 9.736], [-6.509, -11.693, 9.736], [-3.172, -12.464, 9.736], [1.722, -7.84, 9.736], [-5.619, -14.776, 9.736], [2.612, -10.923, 9.736], [-1.532, -13.687, 7.083], [-3.979, -15.999, 7.083], [-4.202, -4.439, 7.083], [-9.986, -5.981, 7.083], [-6.649, -6.751, 7.083], [-3.312, -7.522, 7.083], [-1.755, -2.127, 7.083], [-9.096, -9.063, 7.083], [-5.759, -9.834, 7.083], [-2.422, -10.604, 7.083], [-0.865, -5.21, 7.083], [-8.206, -12.146, 7.083], [-4.869, -12.916, 7.083], [0.025, -8.292, 7.083], [-7.316, -15.228, 7.083], [0.915, -11.375, 7.083]]}}, {"contact_thickness": "5 planes", "contact_strains": [0.0164, -0.0069], "area_A2": 153.61, "weight": 0.5, "values": {"electron_barrier_eV": 0.479, "hole_barrier_eV": 1.625, "work_function_of_slab_underside_eV": 3.999, "vacuum_level_change_on_adding_sheet_eV": 0.071, "rigid_work_of_separation_J_per_m2": 0.459, "spacing_between_outer_planes_A": 2.961}, "largest_force_eV_per_A": 0.014, "structure_from_learned_potential": {"cell_A": [[-10.678, -6.165, 0.0], [3.559, -12.33, 0.0], [0.0, 0.0, 29.38]], "symbols": ["As", "As", "As", "As", "As", "As", "As", "As", "As", "As", "As", "As", "As", "As", "As", "As", "As", "As", "As", "As", "As", "As", "As", "As", "As", "As", "As", "As", "In", "In", "In", "In", "In", "In", "In", "In", "In", "In", "In", "In", "In", "In", "In", "In", "In", "In", "In", "In", "In", "In", "In", "In", "In", "In", "In", "In", "In", "In", "In", "In", "In", "In", "In", "In", "In", "In", "In", "In", "In", "In", "In", "In", "In", "In", "In", "In", "In", "In", "In", "In", "In", "In", "In", "In", "In", "In", "In", "In", "In", "In", "In", "In", "In", "In", "In", "In", "In", "In", "In", "In", "In", "In", "In", "In", "In", "In", "In", "In"], "positions_A": [[-10.63, -23.957, 20.945], [-8.843, -22.965, 22.345], [-12.392, -20.886, 20.963], [-10.641, -19.861, 22.38], [-14.167, -17.796, 20.897], [-12.421, -16.768, 22.322], [-8.861, -20.885, 21.003], [-7.045, -19.876, 22.353], [-10.618, -17.816, 20.985], [-8.834, -16.76, 22.333], [-12.401, -14.721, 20.93], [-10.611, -13.684, 22.284], [-5.296, -20.883, 20.914], [-3.494, -19.876, 22.299], [-7.062, -17.827, 20.971], [-5.267, -16.776, 22.313], [-8.847, -14.745, 20.89], [-7.055, -13.686, 22.227], [-10.649, -11.631, 20.894], [-8.833, -10.632, 22.255], [-3.497, -17.817, 20.925], [-1.737, -16.79, 22.341], [-5.273, -14.755, 20.869], [-3.533, -13.693, 22.281], [-7.07, -11.636, 20.822], [-5.303, -10.615, 22.238], [-5.267, -8.536, 20.889], [-3.51, -7.528, 22.318], [0.048, 0.191, 17.803], [-2.231, -2.39, 17.823], [0.956, -2.953, 17.759], [-4.731, -4.725, 17.714], [-1.523, -5.537, 17.752], [1.731, -6.104, 17.747], [-7.35, -6.76, 17.728], [-4.067, -7.845, 17.75], [-0.773, -8.622, 17.793], [2.628, -9.131, 17.763], [-6.521, -9.932, 17.74], [-3.093, -10.951, 17.768], [0.302, -11.637, 17.802], [-5.56, -13.01, 17.715], [-1.981, -13.987, 17.784], [-4.559, -16.011, 17.712], [1.862, -12.782, 15.019], [-4.144, -2.764, 15.019], [-0.807, -3.535, 15.019], [-6.591, -5.076, 15.019], [-3.254, -5.847, 15.019], [0.082, -6.617, 15.019], [-9.038, -7.388, 15.019], [-5.702, -8.159, 15.019], [-2.365, -8.929, 15.019], [0.972, -9.7, 15.019], [-8.149, -10.47, 15.019], [-4.812, -11.241, 15.019], [-1.475, -12.012, 15.019], [-7.259, -13.553, 15.019], [-3.922, -14.324, 15.019], [-6.369, -16.636, 15.019], [0.165, -13.235, 12.352], [-2.282, -15.547, 12.352], [-2.505, -3.987, 12.352], [-8.289, -5.528, 12.352], [-4.952, -6.299, 12.352], [-1.615, -7.07, 12.352], [-0.058, -1.675, 12.352], [-7.399, -8.611, 12.352], [-4.062, -9.382, 12.352], [-0.725, -10.152, 12.352], [0.832, -4.758, 12.352], [-6.509, -11.693, 12.352], [-3.172, -12.464, 12.352], [1.722, -7.84, 12.352], [-5.619, -14.776, 12.352], [2.612, -10.923, 12.352], [-1.532, -13.687, 9.707], [-3.979, -15.999, 9.707], [-4.202, -4.439, 9.707], [-9.986, -5.981, 9.707], [-6.649, -6.751, 9.707], [-3.312, -7.522, 9.707], [-1.755, -2.127, 9.707], [-9.096, -9.063, 9.707], [-5.759, -9.834, 9.707], [-2.422, -10.604, 9.707], [-0.865, -5.21, 9.707], [-8.206, -12.146, 9.707], [-4.869, -12.916, 9.707], [0.025, -8.292, 9.707], [-7.316, -15.228, 9.707], [0.915, -11.375, 9.707], [-3.23, -14.139, 7.0], [-5.677, -16.451, 7.0], [-5.899, -4.892, 7.0], [2.554, -12.598, 7.0], [-8.346, -7.204, 7.0], [-5.009, -7.974, 7.0], [-3.452, -2.58, 7.0], [-0.115, -3.35, 7.0], [-7.456, -10.286, 7.0], [-4.119, -11.057, 7.0], [-2.562, -5.662, 7.0], [0.775, -6.433, 7.0], [-6.566, -13.369, 7.0], [-1.672, -8.745, 7.0], [1.665, -9.515, 7.0], [-0.782, -11.827, 7.0]]}, "structure_after_dft": {"cell_A": [[-10.678, -6.165, 0.0], [3.559, -12.33, 0.0], [0.0, 0.0, 29.38]], "symbols": ["As", "As", "As", "As", "As", "As", "As", "As", "As", "As", "As", "As", "As", "As", "As", "As", "As", "As", "As", "As", "As", "As", "As", "As", "As", "As", "As", "As", "In", "In", "In", "In", "In", "In", "In", "In", "In", "In", "In", "In", "In", "In", "In", "In", "In", "In", "In", "In", "In", "In", "In", "In", "In", "In", "In", "In", "In", "In", "In", "In", "In", "In", "In", "In", "In", "In", "In", "In", "In", "In", "In", "In", "In", "In", "In", "In", "In", "In", "In", "In", "In", "In", "In", "In", "In", "In", "In", "In", "In", "In", "In", "In", "In", "In", "In", "In", "In", "In", "In", "In", "In", "In", "In", "In", "In", "In", "In", "In"], "positions_A": [[-10.622, -23.964, 20.68], [-8.833, -22.974, 22.077], [-12.391, -20.889, 20.742], [-10.629, -19.879, 22.154], [-14.18, -17.809, 20.689], [-12.439, -16.761, 22.098], [-8.848, -20.881, 20.77], [-7.032, -19.867, 22.117], [-10.63, -17.817, 20.796], [-8.845, -16.753, 22.123], [-12.418, -14.73, 20.686], [-10.642, -13.681, 22.039], [-5.294, -20.869, 20.67], [-3.49, -19.854, 22.058], [-7.07, -17.809, 20.763], [-5.265, -16.765, 22.09], [-8.861, -14.747, 20.672], [-7.076, -13.685, 22.006], [-10.636, -11.643, 20.629], [-8.834, -10.62, 21.997], [-3.5, -17.795, 20.691], [-1.716, -16.802, 22.098], [-5.282, -14.734, 20.656], [-3.527, -13.709, 22.07], [-7.073, -11.643, 20.58], [-5.315, -10.609, 22.003], [-5.293, -8.541, 20.641], [-3.526, -7.527, 22.058], [-0.043, 0.017, 17.738], [-2.472, -2.392, 17.758], [0.793, -3.1, 17.742], [-4.955, -4.648, 17.701], [-1.657, -5.499, 17.75], [1.698, -6.186, 17.736], [-7.439, -6.889, 17.711], [-4.105, -7.734, 17.726], [-0.704, -8.553, 17.735], [2.672, -9.233, 17.717], [-6.557, -9.986, 17.721], [-3.156, -10.796, 17.728], [0.221, -11.615, 17.762], [-5.58, -13.054, 17.715], [-2.208, -13.879, 17.732], [-4.674, -16.124, 17.695], [1.862, -12.782, 15.021], [-4.144, -2.764, 15.021], [-0.807, -3.535, 15.021], [-6.591, -5.076, 15.021], [-3.254, -5.847, 15.021], [0.082, -6.617, 15.021], [-9.038, -7.388, 15.021], [-5.702, -8.159, 15.021], [-2.365, -8.929, 15.021], [0.972, -9.7, 15.021], [-8.149, -10.47, 15.021], [-4.812, -11.241, 15.021], [-1.475, -12.012, 15.021], [-7.259, -13.553, 15.021], [-3.922, -14.324, 15.021], [-6.369, -16.636, 15.021], [0.165, -13.235, 12.425], [-2.282, -15.547, 12.425], [-2.505, -3.987, 12.425], [-8.289, -5.528, 12.425], [-4.952, -6.299, 12.425], [-1.615, -7.07, 12.425], [-0.058, -1.675, 12.425], [-7.399, -8.611, 12.425], [-4.062, -9.382, 12.425], [-0.725, -10.152, 12.425], [0.832, -4.758, 12.425], [-6.509, -11.693, 12.425], [-3.172, -12.464, 12.425], [1.722, -7.84, 12.425], [-5.619, -14.776, 12.425], [2.612, -10.923, 12.425], [-1.532, -13.687, 9.859], [-3.979, -15.999, 9.859], [-4.202, -4.439, 9.859], [-9.986, -5.981, 9.859], [-6.649, -6.751, 9.859], [-3.312, -7.522, 9.859], [-1.755, -2.127, 9.859], [-9.096, -9.063, 9.859], [-5.759, -9.834, 9.859], [-2.422, -10.604, 9.859], [-0.865, -5.21, 9.859], [-8.206, -12.146, 9.859], [-4.869, -12.916, 9.859], [0.025, -8.292, 9.859], [-7.316, -15.228, 9.859], [0.915, -11.375, 9.859], [-3.23, -14.139, 7.215], [-5.677, -16.451, 7.215], [-5.899, -4.892, 7.215], [2.554, -12.598, 7.215], [-8.346, -7.204, 7.215], [-5.009, -7.974, 7.215], [-3.452, -2.58, 7.215], [-0.115, -3.35, 7.215], [-7.456, -10.286, 7.215], [-4.119, -11.057, 7.215], [-2.562, -5.662, 7.215], [0.775, -6.433, 7.215], [-6.566, -13.369, 7.215], [-1.672, -8.745, 7.215], [1.665, -9.515, 7.215], [-0.782, -11.827, 7.215]]}}], "run_times": ["starting structure from the learned potential PET-MAD, 2 runs (92 to 108 atoms): 39 to 53 s each on 16 vCPUs (AMD EPYC).", "r²SCAN+rVV10 relaxation in our DFT code (92 atoms): 1,214 s on 16 vCPUs (AMD EPYC).", "r²SCAN+rVV10 single point in our DFT code, 2 runs (92 to 108 atoms): 197 to 230 s each on 60 vCPUs (AMD EPYC).", "r²SCAN+rVV10 single points on the whole and its two parts in our DFT code (92 atoms): 269 s on 16 vCPUs (AMD EPYC).", "r²SCAN+rVV10 relaxation in our DFT code (108 atoms): 533 s on 60 vCPUs (AMD EPYC).", "r²SCAN+rVV10 single points on the whole and its two parts in our DFT code (108 atoms): 251 s on 60 vCPUs (AMD EPYC).", "single point in r²SCAN+rVV10, in our DFT code, 2 runs (64 to 80 atoms): 75 to 110 s each on 16 vCPUs (AMD EPYC)."]}